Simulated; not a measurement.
{"formula": "C4H16B2N2", "space_group": "P-1", "property": "orbital make-up of the electronic states", "method": {"name": "r²SCAN+rVV10, with Löwdin's projections of the states", "program": "our DFT code", "known_error": "In our tests on 61 crystals, our DFT code and VASP agreed within 0.05 eV on a centre and 1 point on a share nine times in ten, but another choice of orbitals often changes a share by 10 to 60% of itself, and typically moves a centre by 0.1 eV, or by 0.3 for an early metal's d and 0.7 for a metal's p."}, "notes": ["Our DFT code projects the states on free atoms' orbitals, made orthogonal by Löwdin's method, and our own script averages over energy, so counts and shares are approximate.", "A shell's centre is the mean energy of the middle 80% of its filled states, over all its element's atoms, and its marks are the means around their 10% and 90% points. Its count includes its share of the bonds, so a formally empty shell has one too.", "What a shell has below the lowest energy that is counted, as in the 2s bands of N, O and F, is left out, so its count can be short.", "Energies are from the valence-band top, and states are counted down to −12 eV. A shell may have gaps between its marks, so its centre is a mean and needn't be a level. Weight in a distant band can pull a mark far out, and the centre too.", "The shares of the highest filled and the lowest empty state are means over any states that are degenerate with them. Those within 0.3 eV can differ, since a flatter band nearby can outweigh that state.", "The rest of the states lies in shells that aren't named, such as most elements' outer s, or in no orbital, as between the atoms.", "The remaining notes are on the crystal's structure and ground state.", "In a crystal of molecules, the gap in r²SCAN+rVV10 was typically 35 to 45% narrower than by G₀W₀ in our tests."], "values": {"filled_shells": {"C 2p": {"electrons_per_atom": 3.2, "centre_eV": -4.62, "lower_mark_eV": -7.3, "upper_mark_eV": -2.5}, "H 1s": {"electrons_per_atom": 0.8, "centre_eV": -4.04, "lower_mark_eV": -8.8, "upper_mark_eV": -1.2}, "B 2p": {"electrons_per_atom": 2.1, "centre_eV": -2.4, "lower_mark_eV": -6.4, "upper_mark_eV": -0.8}, "N 2p": {"electrons_per_atom": 3.5, "centre_eV": -4.65, "lower_mark_eV": -9.1, "upper_mark_eV": -0.9}}, "shares_within_0.3_eV_of_the_valence_band_top_percent": {"N 2p": 42, "H 1s": 28, "B 2p": 22, "C 2p": 7, "the rest": 1}, "shares_within_0.3_eV_of_the_conduction_band_bottom_percent": {"B 2p": 26, "H 1s": 20, "C 2p": 15, "N 2p": 2, "the rest": 36}, "shares_of_the_highest_filled_state_percent": {"N 2p": 42, "H 1s": 28, "B 2p": 22, "C 2p": 8, "the rest": 1}, "shares_of_the_lowest_empty_state_percent": {"B 2p": 27, "H 1s": 20, "C 2p": 15, "N 2p": 2, "the rest": 36}}, "structure": {"cell": {"a": 5.623, "b": 5.838, "c": 6.137, "alpha": 80.11, "beta": 81.91, "gamma": 66.43}, "sites": [["C", "2i", 0.1759, 0.1672, 0.1723], ["C", "2i", 0.2856, 0.6707, 0.7304], ["H", "2i", 0.1637, 0.7107, 0.316], ["H", "2i", 0.1425, 0.1387, 0.0095], ["H", "2i", 0.2261, 0.1517, 0.6002], ["H", "2i", 0.1776, 0.3552, 0.1622], ["H", "2i", 0.2905, 0.4804, 0.738], ["H", "2i", 0.3171, 0.6991, 0.894], ["H", "2i", 0.3635, 0.0276, 0.2214], ["H", "2i", 0.44, 0.6922, 0.6111], ["B", "2i", 0.0192, 0.1381, 0.5889], ["N", "2i", 0.0318, 0.8572, 0.662]], "relaxed_in": "r²SCAN+rVV10", "starting_structure": "a measured one from the Crystallography Open Database"}, "ground_state": {"method": "r²SCAN+rVV10", "program": "our DFT code", "energy_above_hull_meV_per_atom": 228, "magnetic_order": "none"}, "notes_on_the_results": {"notes": ["The remaining notes are on the crystal's structure and ground state.", "Its volume ends 8% smaller than in the measured structure from which it began. The calculation leaves out thermal and zero-point expansion."]}, "run_times": {"this_property": ["Our DFT code, r²SCAN+rVV10 single point with density of states (24 atoms, 100 k-points, 1,089-point k-mesh for the density of states): 43 s on 16 vCPUs (Intel Xeon)."]}}